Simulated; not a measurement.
{"film": "amorphous In–Ga–Zn oxide (In:Ga:Zn = 10:1:1)", "defect": "an oxygen vacancy", "method": "Plane-wave PAW DFT in VASP 6.6.1, with the potentials In_d, Ga_d_GW, Zn, O and H, at 450 eV, in a periodic amorphous cell of about 72 metal atoms, made self-consistent at the one k-point (¼, ¼, ¼). Each run begins with a rough one in PBEsol, which in a charged cell gives a BRMIX warning, as it starts from neutral atoms. Every run is a single point at a structure that r²SCAN relaxed in our DFT code, in a cell that a learned potential had quenched. A defect's structure is a minimum from a search about one site. It needn't be the lowest there, nor its charge the stable one. The cell has one defect for about 100 O, and a uniform background cancels any charge. Its O are matched to the perfect film's by the least movement, which also names any vacant site, and a distance from the defect is from the nearest of that site and its H. r²SCAN and LAK are meta-GGAs, and HSE06 is a screened hybrid. A hyperfine coupling, as ESR or ENDOR sees it, is between the cell's one unpaired electron and a nucleus, with the atoms at rest, scalar relativity and no spin–orbit coupling. It has an isotropic (Fermi contact) part and a dipolar one, and its principal values include both. The core's polarisation is included for O, and left out for the metals. The nuclear g-factors are 5.586 for ¹H, −0.758 for ¹⁷O, 1.231 for ¹¹⁵In, 1.344 for ⁶⁹Ga and 0.350 for ⁶⁷Zn, from PySCF's table. An atom's spin is that within its own sphere, so the atoms' spins add up to less than one, and H's small sphere holds only about 37% of a neutral H atom's. The spread is the share of the atoms over which the spin lies, by the participation ratio of their spins' sizes. The pattern's standard deviation is that in field of all the ESR lines together, resolved splittings included, from the couplings of all the cell's In, Ga and H, taken as those isotopes, over all directions, at a g of 2 and in a much greater field. It isn't one line's width, and where one nucleus gives most of it, ESR may see separate lines. In, Ga and Zn count as bonded to O within 2.65, 2.35 and 2.5 Å, and to H within 2.45, 2.2 and 2.25, and H to O within 1.3.", "film's_making": "The film is modelled by 7 cubic, periodic and stoichiometric cells of 177 atoms, with no surface and no hydrogen of their own. A learned potential cooled each from a melt, at 30 K/ps from 1,900 to 700 K, at no pressure. Most compositions were cooled more slowly, but those like this one then tend to crystallise. 1 more of this film's cells was dropped for beginning to crystallise. r²SCAN relaxed the cells to zero pressure, though a cube keeps a shear stress of about 1 GPa, and aged them: it put a vacancy (neutral, and +2) or a proton at each O, or a hydride beside each metal atom, relaxed, undid that and relaxed again, and kept any form that was over 0.04 eV lower with no O–O or metal–metal bond. A wider search can still find lower ones. A sputtered or ALD film isn't made so, and its structure may differ.", "known_errors": "Such a form is almost never the stable one, and many sites have none. Of about 2,100, 99% lay over the mean of the two neighbouring charges in HSE06, and a neutral H atom by 1.7 to 3.2 eV. In eight small radicals in r²SCAN, each element's largest principal values were on average within 3% of those of PySCF with all electrons. In another, whose spin lies in a p orbital of O, r²SCAN's isotropic part there was 50% too large, and HSE06's 4%. At a Zn with spin in its d shell, the core's term that is left out can exceed the isotropic coupling. In six defects' cells in r²SCAN, four k-points moved the largest isotropic coupling by at most 3%, though in three the gap closed, so a larger cell, which wasn't tried, might not hold the electron so. LAK's and HSE06's values are at r²SCAN's structure, and would differ at their own. No second code has repeated a film.", "lab_check": "Against the largest principal values at ten nuclei, of interstitial Zn in ZnSe, H in CaF₂, muonium in MgO and the radicals ZnH, GaO and InO, HSE06's median miss was 5%, with eight within 30%, which passes our bars of 15% and three quarters. r²SCAN's was 5%, and LAK's 6%. But the only Ga and In among them, in GaO and InO, were 46 and 68% too small in HSE06, 30 and 44% in r²SCAN, and 10 and 12% in LAK. We found no measured coupling of a vacancy, or in a film.", "series": "Hyperfine couplings: oxygen vacancies in amorphous In–Ga–Zn oxide (In:Ga:Zn = 10:1:1)", "cell": {"name": "cell 5, site 95", "atoms_with_no_defect": "In60 Ga6 Zn6 O105", "side_Å": 13.35, "film's_density_g/cm³": 6.57}, "charge": "+1", "metals_about_the_vacant_site_in_the_perfect_film": "In3Ga", "atoms_within_4_Å_of_the_defect_or_described_below,_by_their_numbers_in_this_cell,_xyz_in_Å": "the vacant site: 0.00 0.00 0.00; Ga 60: 1.00 1.09 -1.19; In 25: -1.79 -1.04 -1.10; In 58: -0.58 1.80 1.57; In 4: 1.00 -2.59 0.52; O 148: -0.62 -2.75 -0.76; O 168: 0.51 2.80 -0.77; O 102: 2.29 -1.70 -0.83; O 115: 1.46 1.62 2.10; O 72: -0.44 -2.23 2.04; O 170: -2.95 -0.49 0.71; O 91: -2.07 2.30 0.23; O 171: 2.83 1.10 -0.78; O 100: 0.79 0.75 -2.95; O 104: -1.21 0.38 3.05; O 82: 2.29 -1.42 1.99; In 50: 0.68 -1.03 3.32; In 38: 3.49 -0.55 0.50; O 150: -2.97 0.34 -1.95; In 31: -2.31 -1.41 2.50; O 118: -1.32 -1.48 -3.30; Zn 66: 2.99 2.32 0.88; In 49: 1.11 2.18 -4.46", "electrons": "one more than O²⁻, OH⁻, H⁻ and H₂ need", "spin's_spread": {"r²SCAN": 0.053, "LAK": 0.052, "HSE06": 0.046}, "atom_with_the_most_spin_in_its_sphere": {"r²SCAN": "Ga 60", "LAK": "Ga 60", "HSE06": "Ga 60"}, "nuclei,_which_are_any_H_and_the_atoms_with_the_most_spin_or_contact_density": [{"nucleus": "⁶⁹Ga of atom 60", "neighbours": "O at 1.80, 1.83 and 1.87 Å; nearest metal Zn at 3.13 Å", "from_the_defect_Å": 1.9, "in_the_perfect_film": "O at 1.81, 1.85, 1.86 and 1.87 Å; nearest metal In at 3.11 Å", "moved_from_there_Å": 0.06, "spin_in_s,_p_and_d": {"r²SCAN": "0.068 0.091 0.007", "LAK": "0.070 0.090 0.007", "HSE06": "0.070 0.092 0.009"}, "isotropic_coupling_MHz": {"r²SCAN": 1304, "LAK": 1341, "HSE06": 1307}, "principal_values_MHz": {"r²SCAN": [1243, 1245, 1423], "LAK": [1276, 1277, 1469], "HSE06": [1245, 1247, 1429]}}, {"nucleus": "¹⁷O of atom 168", "neighbours_(and_how_many_O_each_metal_has)": "Ga at 1.83 Å (3 O), In at 2.16 Å (5 O), In at 2.29 Å (5 O)", "from_the_defect_Å": 2.95, "in_the_perfect_film": "Ga at 1.85 Å (4 O), In at 2.16 Å (5 O), In at 2.24 Å (5 O)", "moved_from_there_Å": 0.04, "spin_in_s,_p_and_d": {"r²SCAN": "0.005 0.062 0.000", "LAK": "0.005 0.064 0.000", "HSE06": "0.005 0.060 0.000"}, "isotropic_coupling_MHz": {"r²SCAN": -40.3, "LAK": -42.8, "HSE06": -40.6}, "principal_values_MHz": {"r²SCAN": [-28.0, -28.1, -64.9], "LAK": [-30.7, -31.0, -66.6], "HSE06": [-28.2, -28.6, -64.9]}}, {"nucleus": "¹⁷O of atom 100", "neighbours_(and_how_many_O_each_metal_has)": "Ga at 1.80 Å (3 O), In at 2.11 Å (5 O), In at 2.11 Å (5 O)", "from_the_defect_Å": 3.14, "in_the_perfect_film": "Ga at 1.81 Å (4 O), In at 2.09 Å (5 O), In at 2.11 Å (5 O)", "moved_from_there_Å": 0.06, "spin_in_s,_p_and_d": {"r²SCAN": "0.005 0.035 0.000", "LAK": "0.005 0.039 0.000", "HSE06": "0.005 0.034 0.000"}, "isotropic_coupling_MHz": {"r²SCAN": -41.7, "LAK": -42.9, "HSE06": -42.3}, "principal_values_MHz": {"r²SCAN": [-34.3, -34.6, -56.2], "LAK": [-35.2, -35.5, -58.0], "HSE06": [-34.9, -35.4, -56.6]}}, {"nucleus": "¹¹⁵In of atom 25", "neighbours": "O at 2.00, 2.10, 2.20, 2.22 and 2.30 Å; nearest metal In at 3.18 Å", "from_the_defect_Å": 2.34, "in_the_perfect_film": "O at 2.02, 2.14, 2.20, 2.24, 2.29 and 2.36 Å; nearest metal In at 3.23 Å", "moved_from_there_Å": 0.14, "spin_in_s,_p_and_d": {"r²SCAN": "0.006 0.014 0.008", "LAK": "0.003 0.014 0.010", "HSE06": "0.007 0.015 0.008"}, "isotropic_coupling_MHz": {"r²SCAN": 163, "LAK": 91, "HSE06": 182}, "principal_values_MHz": {"r²SCAN": [140, 145, 203], "LAK": [68, 72, 134], "HSE06": [158, 162, 227]}}, {"nucleus": "¹¹⁵In of atom 58", "neighbours": "O at 2.04, 2.07, 2.11 and 2.14 Å; nearest metal Ga at 3.26 Å", "from_the_defect_Å": 2.46, "in_the_perfect_film": "O at 2.10, 2.11, 2.14, 2.18 and 2.28 Å; nearest metal Ga at 3.11 Å", "moved_from_there_Å": 0.18, "spin_in_s,_p_and_d": {"r²SCAN": "0.005 0.005 0.005", "LAK": "0.003 0.004 0.005", "HSE06": "0.006 0.006 0.005"}, "isotropic_coupling_MHz": {"r²SCAN": 138, "LAK": 83, "HSE06": 154}, "principal_values_MHz": {"r²SCAN": [127, 129, 157], "LAK": [72, 74, 103], "HSE06": [142, 144, 176]}}, {"nucleus": "¹¹⁵In of atom 49", "neighbours": "O at 2.06, 2.08, 2.11, 2.11 and 2.25 Å; nearest metal In at 3.20 Å", "from_the_defect_Å": 5.09, "in_the_perfect_film": "O at 2.07, 2.08, 2.09, 2.11 and 2.28 Å; nearest metal In at 3.20 Å", "moved_from_there_Å": 0.06, "spin_in_s,_p_and_d": {"r²SCAN": "0.004 0.003 0.001", "LAK": "0.004 0.003 0.001", "HSE06": "0.004 0.003 0.001"}, "isotropic_coupling_MHz": {"r²SCAN": 130, "LAK": 110, "HSE06": 117}, "principal_values_MHz": {"r²SCAN": [126, 127, 136], "LAK": [106, 107, 117], "HSE06": [114, 114, 124]}}], "ESR_pattern's_standard_deviation_mT": {"whole": {"r²SCAN": 59.3, "LAK": 57.0, "HSE06": 60.0}, "without_the_nucleus_that_adds_most": {"r²SCAN": 28.1, "LAK": 19.3, "HSE06": 29.4}}, "run_times": ["r²SCAN single point with spin, and hyperfine couplings, in VASP (176 atoms): 2,271 s on 16 vCPUs (Intel Xeon).", "LAK single point with spin, and hyperfine couplings, in VASP (176 atoms): 4,301 s on 16 vCPUs (AMD EPYC).", "HSE06 single point with spin, and hyperfine couplings, in VASP (176 atoms): 4,784 s on 32 vCPUs (AMD EPYC)."]}